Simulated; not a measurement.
{"formula": "TiNbMnFe", "space_group": "F-43m", "property": "orbital make-up of the electronic states", "method": {"name": "r²SCAN, with Löwdin's projections of the states", "program": "our DFT code", "known_error": "In our tests on 61 crystals, our DFT code and VASP agreed within 0.05 eV on a centre and 1 point on a share nine times in ten, but another choice of orbitals often changes a share by 10 to 60% of itself, and typically moves a centre by 0.1 eV, or by 0.3 for an early metal's d and 0.7 for a metal's p."}, "notes": ["Our DFT code projects the states on free atoms' orbitals, made orthogonal by Löwdin's method, and our own script averages over energy, so counts and shares are approximate.", "A shell's centre is the mean energy of the middle 80% of its filled states, over all its element's atoms, and its marks are the means around their 10% and 90% points. Its count includes its share of the bonds, so a formally empty shell has one too.", "Energies are from the Fermi level, and states are counted down to −12 eV, or −17 for Ti 3d and Nb 4d. A shell may have gaps between its marks, so its centre is a mean and needn't be a level. Weight in a distant band can pull a mark far out, and the centre too.", "Densities of states are of both spins, and are converged to about 5%, except beside narrow peaks and in dips. Those at the Fermi level are averaged over about 0.1 eV, so beside a steep edge they take in its tail.", "The rest of the states lies in shells that aren't named, such as most elements' outer s, or in no orbital, as between the atoms. Most metals' empty p shells aren't projected on, so their neighbours' counts and shares take in part of that weight.", "The remaining notes are on the crystal's structure and ground state.", "r²SCAN puts the magnetic metals Cr, Fe and Co too low in energy beside many of their compounds, so one that has been made can seem unstable, most of all where that element is among its competing phases."], "values": {"filled_shells": {"Ti 3d": {"electrons_per_atom": 2.9, "centre_eV": -2.38, "lower_mark_eV": -4.1, "upper_mark_eV": -1.1}, "Nb 4d": {"electrons_per_atom": 4.4, "centre_eV": -2.97, "lower_mark_eV": -4.4, "upper_mark_eV": -1.4}, "Mn 3d": {"electrons_per_atom": 6.0, "centre_eV": -1.85, "lower_mark_eV": -3.5, "upper_mark_eV": -0.9}, "Fe 3d": {"electrons_per_atom": 6.9, "centre_eV": -2.23, "lower_mark_eV": -3.6, "upper_mark_eV": -1.1}}, "states_at_the_fermi_level_per_eV_per_atom": 0.26, "mean_states_per_eV_per_atom_in_ranges_from_the_fermi_level": {"−1.5 to 0 eV": 0.98, "−0.3 to 0 eV": 0.18, "0 to 0.3 eV": 0.34, "0 to 1.5 eV": 1.35}, "shares_at_the_fermi_level_percent": {"Mn 3d": 24, "Ti 3d": 21, "Nb 4d": 17, "Fe 3d": 16, "the rest": 22}, "states_at_the_fermi_level_per_eV_per_atom_of_its_element": {"Ti 3d": 0.22, "Nb 4d": 0.18, "Mn 3d": 0.25, "Fe 3d": 0.16}}, "structure": {"cell": {"a": 5.996}, "sites": [["Ti", "4a", 0, 0, 0], ["Nb", "4b", 0.5, 0.5, 0.5], ["Mn", "4c", 0.25, 0.25, 0.25], ["Fe", "4d", 0.75, 0.75, 0.75]], "relaxed_in": "r²SCAN", "starting_structure": "a calculated one from the Alexandria database"}, "ground_state": {"method": "r²SCAN", "program": "our DFT code", "energy_above_hull_meV_per_atom": 47, "magnetic_order": "none"}, "notes_on_the_results": {"notes": ["Within 1.5 eV of the Fermi level the density of states, per eV and atom and averaged over about 0.1 eV, is highest (2.40) at −1.40 eV. It stays above half of that from −2.88 to −1.02 eV, which reaches beyond those 1.5 eV. Within 1.5 eV of the Fermi level it is lowest (0.15) at −0.15 eV."]}, "run_times": {"this_property": ["Our DFT code, r²SCAN single point with density of states (4 atoms, 10×10×10 k-mesh, 19×19×19 k-mesh for the density of states): 24 s on 4 vCPUs (AMD EPYC)."]}}